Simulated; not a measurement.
{"formula": "BaO2", "space_group": "I4/mmm", "property": "pair of antisites", "of": {"defect": "Ba and O on each other's sites", "ends_as": "another defect, in which an exchanged atom lies far from the site that it was given", "charge": 0}, "method": {"name": "r²SCAN supercell, relaxed in a fixed cell", "program": "dft", "known_error": "It wasn't checked against measurement; in seven tests a larger cell changed it by up to 0.34 eV, and may change it by more where the two atoms aren't neighbours or leave their sites."}, "notes": ["Two nearby atoms of unlike elements, from among Ba and O, were exchanged in a supercell of 60 atoms that repeats every 10.9 Å, and all atoms were relaxed in the fixed cell.", "Only the neutral defect was calculated, though in a crystal with a gap a charged one may cost less.", "The remaining notes are on the crystal's structure and ground state.", "The gap in r²SCAN is typically 20 to 30% too narrow, by our tests."], "caution": "The crystal's structure or ground state is in some doubt; see the notes after the results.", "values": {"energy_to_exchange_two_nearby_atoms_eV": 7.89}, "structure": {"cell": {"a": 3.81, "c": 6.858}, "sites": [["Ba", "2a", 0, 0, 0], ["O", "4e", 0, 0, 0.3921]], "relaxed_in": "r²SCAN", "starting_structure": "a measured one from the Crystallography Open Database"}, "ground_state": {"method": "r²SCAN", "program": "dft", "energy_above_hull_meV_per_atom": 0, "magnetic_order": "none"}, "notes_on_the_results": {"notes": ["The cheapest pair that stays exchanged is Ba–O (4.17 Å), whose exchange takes 7.89 eV.", "The exchanged O ends 1.4 Å and the exchanged Ba ends 0.9 Å from the site that it was given, so the energy is that of what the swap turns into, and not of a plain pair of antisites. The distances that shorten by 0.4 Å or more, to under 3.6 Å, are 1 Ba–O from 2.69 to 2.27 Å, 4 Ba–O from 3.33 to 2.56 Å, 1 O–O from 2.69 to 1.45 Å, 4 Ba–O from 4.36 to 3.33 Å, 4 O–O from 3.81 to 3.17 Å and 4 O–O from 3.81 to 3.38 Å. Besides, 3 O and 2 Ba move by 0.6 to 1.4 Å.", "The crystal's gap in r²SCAN is 2.69 eV, and the swap leaves 4.0 electrons in it, about 0.9 eV above the valence band. Further filled levels lie up to about 0.1 eV above the valence band.", "A learned potential (PET-OMat) gave DFT its first guess. It also pushed the atoms around this pair to look for other minima, and the lowest that it reached in that way went back in DFT. Ba–O (2.79 Å) and Ba–O (2.69 Å) don't count, since on relaxing one of the two atoms goes back to its own site. A further pair was relaxed only with that potential, which can't rule out Ba–O (4.66 Å). The relaxation kept any symmetry that the pair has, which may be all that stops its atoms from going back.", "The remaining notes are on the crystal's structure and ground state.", "Learned potentials relaxed some other structures of this formula and put them higher, and DFT didn't calculate them, so one may still be lower."]}, "run_times": {"this_property": ["The learned potential PET-OMat, relaxations of a supercell with an antisite pair, 2 runs (60 atoms, 2 defect positions): 32 to 75 s each on 16 vCPUs (Intel Xeon).", "r²SCAN relaxation in a fixed cell, 5 runs (60 atoms, 2×2×2 k-mesh): from 1.8 min (6 steps) to 14 min (25 steps) on 16 vCPUs, summing to 27 min.", "r²SCAN single point, 9 runs (60 atoms): from 30 s (16 k-points) to 2.3 min (2×2×2 k-mesh, spin-polarised) on 16 vCPUs, summing to 12 min.", "r²SCAN single point, 2 runs (3 atoms): 1 s (160 k-points) and 2 s (320 k-points) on 4 vCPUs (AMD EPYC).", "Together these used 11 vCPU-hours.", "Its runs, timed or not, include those on the perfect crystal."]}}